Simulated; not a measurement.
{"formula": "CoZr6Cl15", "space_group": "Im-3m", "property": "Bader charges", "method": {"name": "r²SCAN, with Bader's analysis of the density", "program": "our DFT code", "known_error": "In our tests on over 100 crystals, our DFT code's and VASP's mean charges of an element differed by 0.01 e in the median, and by about 0.3 e at most, in perchlorates, where our DFT code's match a calculation with all the electrons."}, "notes": ["Sites are numbered by element in the order of the structure's list, and are given only where an element's atoms differ by 0.05 e or more.", "A Bader charge is not an oxidation state: in a salt it's usually smaller, and in an alloy it also counts how the atoms share the space.", "Our own script averages the atoms' charges, and gives any maximum of the density on a bond between two like atoms of a non-metal or metalloid to those atoms.", "The remaining notes are on the crystal's structure and ground state.", "The gap of a halide in r²SCAN is typically 25 to 35% too narrow, by our tests."], "structure": {"cell": {"a": 10.266}, "sites": [["Co", "2a", 0, 0, 0], ["Zr", "12e", 0.2392, 0, 0], ["Cl", "6b", 0, 0.5, 0.5], ["Cl", "24h", 0, 0.2476, 0.2476]], "relaxed_in": "r²SCAN", "starting_structure": "a calculated one from the Materials Project"}, "values": {"mean_charges_e": {"Co": -2.23, "Zr": 2.06, "Cl": -0.67}, "charges_of_unlike_sites_e": {"Cl1": -0.72, "Cl2": -0.66}, "mean_basin_volumes_Å3": {"Co": 21.3, "Zr": 13.0, "Cl": 29.4}}, "ground_state": {"method": "r²SCAN", "program": "our DFT code", "energy_above_hull_meV_per_atom": 0, "magnetic_order": "none"}, "run_times": {"this_property": ["Our DFT code, r²SCAN single point with Bader charges (22 atoms, 5×5×5 k-mesh): 26 s on 4 vCPUs (AMD EPYC)."]}}